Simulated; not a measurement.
{"formula": "Mg3(BO3)F3", "space_group": "P6_3/m", "property": "point defect", "of": {"defect": "Mn on Mg's site"}, "method": {"name": "r²SCAN supercell at one k-point, searched from several starting structures in PBEsol, corrected for its size, and set against HSE06's band edges", "program": "VASP 6.6.1, with our DFT code for the band edges and the permittivity, and pydefect 0.10.1 for the correction", "known_error": "Twenty-nine levels of Ti to Cu, nearly all in tetrahedral semiconductors, were 0.2 eV from measured ones on average, but both in gaps of over 3.5 eV were 0.8 too high; formation energies were 0.5 eV off for Schottky and Frenkel pairs, nearly all in halides, and a like calculation of neutral oxygen vacancies was 0.8 eV off."}, "notes": ["Charges from +3 to −3 were calculated, in a supercell of 120 atoms whose images lie 10.8 Å apart. There, at one mean-value k-point, away from Γ, VASP relaxed 39 defect structures with PBEsol, and then, with r²SCAN, the best at each charge that the defect held. A relaxation stops, often at its first step in the second functional, once it is predicted to gain under 4 meV more in the first or 8 meV in the second, and that gain is counted. One that runs out of steps may have up to 50 meV left. The size correction (after Kumagai and Oba) uses a static permittivity of 5.3 to 5.6 by axis.", "Only the nearest neighbours are listed, so longer bonds may be left out.", "The remaining notes are on the crystal's structure and ground state.", "The gap in r²SCAN is typically 20 to 30% too narrow, by our tests."], "caution": "Some of these results are doubtful; see the notes after them.", "structure": {"cell": {"a": 8.806, "c": 3.088}, "sites": [["Mg", "6h", 0.367, 0.0299, 0.25], ["B", "2c", "1/3", "2/3", 0.25], ["O", "6h", 0.1545, 0.6042, 0.25], ["F", "6h", 0.3, 0.2101, 0.25]], "relaxed_in": "r²SCAN", "starting_structure": "a calculated one from the Materials Project"}, "values": {"stable_charges": null, "transition_levels": null, "formation_energy_with_fermi_level_at_valence_band_top_eV": null, "formation_energy_with_fermi_level_in_mid_gap_eV": null}, "ground_state": {"method": "r²SCAN", "program": "our DFT code", "energy_above_hull_meV_per_atom": 0, "magnetic_order": "none"}, "notes_on_the_results": {"notes": ["The band edges are HSE06's, by our DFT code, 7.6 eV apart. Aligned by the mean electrostatic potential, HSE06's valence-band top lies 0.94 eV below r²SCAN's, and its conduction-band bottom 0.24 eV above r²SCAN's, whose gap is 6.41 eV with the supercell's settings. Unless it is said below, a deep level stays put while those edges move, so its depth changes by that edge's shift.", "The defect's levels aren't settled, since at a charge of +3 and +2 a run didn't finish or didn't settle.", "The study goes on without counting those runs of the defect, so none of the numbers below is settled. That leaves no calculated state at a charge of +3, though one there may be stable. It may lie far lower, so any formation energy below may be far too high, and any charge beyond those that were calculated is a guess. As the Fermi level rises through the gap, the defect's charge goes from +2 to +1, then 0, then −2. (+2/+1) lies 1.25 eV above the valence-band top and 6.34 eV below the conduction-band bottom. (+1/0) lies 2.70 eV above the valence-band top and 4.88 eV below the conduction-band bottom. (0/−2) lies 6.89 eV above the valence-band top and 0.70 eV below the conduction-band bottom. It takes more than one electron at once, but there the charge −1 lies 0.10 eV higher, so near that a negative U isn't shown.", "At a charge of +2, with three unpaired electrons and 95% of the atoms' spin on one Mn, it has 3 O at 1.87 to 1.91 Å and 3 F at 1.89 to 1.92 Å, where Mg had 3 F at 1.95 to 1.99 Å and 3 O at 2.10 Å. At a charge of +1, with four unpaired electrons and 94% of the atoms' spin on one Mn, it has 3 F at 1.90 to 2.04 Å and 3 O at 1.92 to 2.07 Å, where Mg had 3 F at 1.95 to 1.99 Å and 3 O at 2.10 Å. At a charge of 0, with five unpaired electrons and 96% of the atoms' spin on one Mn, it has 3 F at 2.06 to 2.12 Å and 3 O at 2.15 to 2.19 Å, where Mg had 3 F at 1.95 to 1.99 Å and 3 O at 2.10 Å. At a charge of −2, with five unpaired electrons and 95% of the atoms' spin on one Mn, it has 3 O at 2.08 to 2.23 Å and 3 F at 2.09 to 2.20 Å, where Mg had 3 F at 1.95 to 1.99 Å and 3 O at 2.10 Å.", "Formation energy, not settled: 0.12 eV with the Fermi level in mid-gap (−3.84 eV at the valence-band top and −1.29 eV at the conduction-band bottom), under the conditions of growth that favour the defect most, with chemical potentials, counted from the elements at 0 K, of 0.00 eV for Mn and −2.55 eV for Mg, in equilibrium with solid MgF₂ from the Materials Project and solid Mn₂(BO₃)F (structure by analogy). Where the energy is below zero, the defect would form until it had moved the Fermi level.", "At a charge of +1 the defect can capture an electron from the conduction-band bottom, which frees 4.88 eV. Its luminescence isn't settled, since its levels aren't, so these numbers are only for information. The atoms then move, by 2.0 amu^½ Å in mass-weighted distance, and give 1.65 eV to phonons, so the emission peaks at 3.24 eV. Of that relaxation, 0.46 eV is the correction for the cell's size, mostly for the ions' polarisation beyond it. The motion and its forces are only those within the cell. By the forces that set off that motion, the phonons' mean energy is 85 meV, and so the Huang–Rhys factor is 19. That makes the band 0.88 eV wide at half its height in the cold, and 0.91 eV at 300 K. The two states' parabolas cross 1.6 eV up, which is the classical barrier to capture without light. Any error in HSE06's gap passes into these energies.", "At a charge of +3 and +2 at least one starting structure didn't settle, or rearranged the whole cell, and is left out. Where Mn has a partly filled d or f shell, its levels are less sure, since r²SCAN misplaces such a shell."]}, "run_times": {"this_property": ["Our DFT code, r²SCAN single point (20 atoms, 72 k-points): 12 s on 4 vCPUs (Intel Xeon).", "Our DFT code, HSE06 single point with band energies (20 atoms, 54 k-points, bands at 1 k-point): 32 s on 16 vCPUs (AMD EPYC).", "Our DFT code, r²SCAN single point with band energies (20 atoms, 160 k-points, bands at 4 k-points): 13 s on 4 vCPUs (Intel Xeon).", "Our DFT code, r²SCAN DFPT Γ-point phonons, permittivity and Born charges with their ground state (20 atoms, 72 k-points, further k-points of its own for the field's response): 29 s on 16 vCPUs (AMD EPYC).", "pydefect, finite-size charge corrections, 35 runs: 2 to 4 s each on 4 vCPUs (AMD EPYC), summing to 85 s.", "Its runs, timed or not, include those on the perfect crystal, and any on an element, but not those behind its hull of competing phases."]}}